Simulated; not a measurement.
{"formula": "La2Ir4ZnP3", "space_group": "P-4m2", "property": "orbital make-up of the electronic states", "method": {"name": "r²SCAN, with Löwdin's projections of the states", "program": "our DFT code", "known_error": "In our tests on 61 crystals, our DFT code and VASP agreed within 0.05 eV on a centre and 1 point on a share nine times in ten, but another choice of orbitals often changes a share by 10 to 60% of itself, and typically moves a centre by 0.1 eV, or by 0.3 for an early metal's d and 0.7 for a metal's p."}, "notes": ["Our DFT code projects the states on free atoms' orbitals, made orthogonal by Löwdin's method, and our own script averages over energy, so counts and shares are approximate.", "A shell's centre is the mean energy of the middle 80% of its filled states, over all its element's atoms, and its marks are the means around their 10% and 90% points. Its count includes its share of the bonds, so a formally empty shell has one too.", "In our tests against measurement (in arXiv:1505.05245 and arXiv:2007.11150), r²SCAN put the d states of Zn and Cd 1.6 to 3.2 eV too high.", "Energies are from the Fermi level, and states are counted down to −12 eV, or −17 for La 5d, Zn 3d and P 3p. A shell may have gaps between its marks, so its centre is a mean and needn't be a level. Weight in a distant band can pull a mark far out, and the centre too.", "Densities of states are of both spins, and are converged to about 5%, except beside narrow peaks and in dips. Those at the Fermi level are averaged over about 0.1 eV, so beside a steep edge they take in its tail.", "The rest of the states lies in shells that aren't named, such as most elements' outer s, or in no orbital, as between the atoms. Most metals' empty p shells aren't projected on, so their neighbours' counts and shares take in part of that weight.", "The d shell of La is wide enough to take in part of the neighbours' states, so its weight in the filled states and at the Fermi level can be too high.", "The f shell of La is empty in the free atom, so its count is mixed in from other states, and its weight in the filled states and at the Fermi level depends much on the projection.", "These states are calculated without spin–orbit coupling, which would split Ir 5d."], "structure": {"cell": {"a": 4.143, "c": 10.003}, "sites": [["La", "2g", 0, 0.5, 0.2548], ["Ir", "1a", 0, 0, 0], ["Ir", "1b", 0.5, 0.5, 0], ["Ir", "2g", 0, 0.5, 0.6333], ["Zn", "1c", 0.5, 0.5, 0.5], ["P", "1d", 0, 0, 0.5], ["P", "2g", 0, 0.5, 0.8657]], "relaxed_in": "r²SCAN", "starting_structure": "a calculated one from the Alexandria database"}, "values": {"filled_shells": {"La 5d": {"electrons_per_atom": 2.3, "centre_eV": -3.44, "lower_mark_eV": null, "upper_mark_eV": -0.6}, "La 4f": {"electrons_per_atom": 0.2, "centre_eV": -2.32, "lower_mark_eV": -5.7, "upper_mark_eV": -0.4}, "Ir 5d": {"electrons_per_atom": 7.9, "centre_eV": -3.51, "lower_mark_eV": -6.2, "upper_mark_eV": -1.5}, "Zn 3d": {"electrons_per_atom": 9.9, "centre_eV": -7.85, "lower_mark_eV": -8.1, "upper_mark_eV": -6.9}, "P 3p": {"electrons_per_atom": 3.5, "centre_eV": -5.31, "lower_mark_eV": -7.5, "upper_mark_eV": -1.4}}, "states_at_the_fermi_level_per_eV_per_atom": 0.41, "mean_states_per_eV_per_atom_in_ranges_from_the_fermi_level": {"−1.5 to 0 eV": 0.43, "−0.3 to 0 eV": 0.32, "0 to 0.3 eV": 0.63, "0 to 1.5 eV": 0.49}, "shares_at_the_fermi_level_percent": {"Ir 5d": 33, "La 5d": 28, "P 3p": 16, "La 4f": 5, "the rest": 17}, "states_at_the_fermi_level_per_eV_per_atom_of_its_element": {"La 5d": 0.57, "La 4f": 0.095, "Ir 5d": 0.34, "Zn 3d": 0.017, "P 3p": 0.22}}, "ground_state": {"method": "r²SCAN", "program": "our DFT code", "energy_above_hull_meV_per_atom": 56, "magnetic_order": "none"}, "notes_on_the_results": {"notes": ["Part of La 5d lies far down, among the s bands, which pull its lower mark down to −9.2 eV, so that isn't given as a value.", "Within 1.5 eV of the Fermi level the density of states, per eV and atom and averaged over about 0.1 eV, is highest (0.91) at +0.40 eV. It stays above half of that from +0.03 to +0.62 eV. Within 1.5 eV of the Fermi level it is lowest (0.26) at −0.40 eV."]}, "run_times": {"this_property": ["Our DFT code, r²SCAN single point with density of states (10 atoms, 324 k-points, 1,792-point k-mesh for the density of states): 28 s on 16 vCPUs (AMD EPYC)."]}}